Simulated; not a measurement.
{"formula": "Bi24B2O39", "space_group": "P1", "property": "electric field gradients and quadrupole couplings", "method": {"name": "r²SCAN", "program": "dft", "known_error": "In our tests on 74 crystals, 83 quadrupole couplings of various elements lay typically 10% from the measured ones, and within 25% four times in five, though small ones can be far off."}, "notes": ["The gradients are for atoms at rest. Vzz is the tensor's principal value of largest size. A coupling is the size of eQVzz/h, for the isotope's tabulated quadrupole moment Q (Stone, IAEA, INDC(NDS)-0833, 2021, and for Bi arXiv:2503.19488). A site's number counts its element's sites in the structure's order. The gradients are calculated with harder PAW data than usual, which can change the gradients at elements other than Bi by about a tenth.", "Spin–orbit coupling is left out, which can move the gradients at and beside Bi. In our tests it moved some heavy elements' by next to nothing, and Bi's in Bi₂Se₃ by over half.", "The remaining notes are on the crystal's structure and ground state.", "With spin–orbit coupling a gap in r²SCAN is usually too narrow, so it needn't be nearer the real one than the gap without."], "caution": "Some of these results are doubtful; see the notes after them.", "structure": {"cell": {"a": 8.633, "b": 8.902, "c": 14.386, "alpha": 90.17, "beta": 91.21, "gamma": 109.16}, "sites": [["Bi", "1a", 0, 0, 0], ["Bi", "1a", -0.0064, 0.2878, 0.5314], ["Bi", "1a", 0.0503, 0.9588, 0.3702], ["Bi", "1a", 0.1037, 0.2522, 0.772], ["Bi", "1a", 0.1837, 0.4772, 0.038], ["Bi", "1a", 0.2396, 0.8467, 0.1778], ["Bi", "1a", 0.3008, 0.3971, 0.266], ["Bi", "1a", 0.2683, 0.0469, 0.6016], ["Bi", "1a", 0.342, 0.6677, 0.6921], ["Bi", "1a", 0.3445, 0.0034, 0.8531], ["Bi", "1a", 0.4924, 0.2214, 0.0654], ["Bi", "1a", 0.5165, 0.4631, 0.8632], ["Bi", "1a", 0.543, 0.1629, 0.3435], ["Bi", "1a", 0.5169, 0.4544, 0.5207], ["Bi", "1a", 0.5534, 0.8193, 0.0084], ["Bi", "1a", 0.6275, 0.7917, 0.2616], ["Bi", "1a", 0.597, 0.9104, 0.5237], ["Bi", "1a", 0.7081, 0.2809, 0.7109], ["Bi", "1a", 0.7644, 0.8771, 0.7788], ["Bi", "1a", 0.8224, 0.584, 0.1073], ["Bi", "1a", 0.8881, 0.1963, 0.1965], ["Bi", "1a", 0.9227, 0.5467, 0.3583], ["Bi", "1a", 0.9229, 0.7058, 0.581], ["Bi", "1a", 0.9889, 0.6001, 0.848], ["B", "1a", 0.2398, 0.7297, 0.447], ["B", "1a", 0.7817, 0.2259, 0.9236], ["O", "1a", 0.026, 0.748, 0.0507], ["O", "1a", 0.039, 0.0759, 0.4935], ["O", "1a", 0.0577, 0.2933, 0.3095], ["O", "1a", 0.0912, 0.9653, 0.8725], ["O", "1a", 0.1151, 0.619, 0.5093], ["O", "1a", 0.1764, 0.6866, 0.3481], ["O", "1a", 0.1878, 0.772, 0.7544], ["O", "1a", 0.1856, 0.3106, 0.6257], ["O", "1a", 0.24, 0.3121, 0.1233], ["O", "1a", 0.2485, 0.8992, 0.4621], ["O", "1a", 0.268, 0.4689, 0.8189], ["O", "1a", 0.3251, -0.0082, 0.0571], ["O", "1a", 0.3277, 0.169, 0.2762], ["O", "1a", 0.3363, 0.6728, 0.1282], ["O", "1a", 0.3466, 0.1661, 0.7485], ["O", "1a", 0.3834, 0.2384, 0.9339], ["O", "1a", 0.403, 0.7133, 0.4625], ["O", "1a", 0.4532, 0.9208, 0.6396], ["O", "1a", 0.4938, 0.9543, 0.2334], ["O", "1a", 0.4985, 0.5601, 0.993], ["O", "1a", 0.4733, 0.2056, 0.5423], ["O", "1a", 0.5193, 0.7468, 0.8052], ["O", "1a", 0.5499, 0.4154, 0.3812], ["O", "1a", 0.676, 0.1361, 0.0006], ["O", "1a", 0.6777, 0.7552, 0.6039], ["O", "1a", 0.7137, 0.2938, 0.2434], ["O", "1a", 0.7127, 0.1356, 0.8313], ["O", "1a", 0.7149, 0.8247, 0.1221], ["O", "1a", 0.8051, -0.0015, 0.3119], ["O", "1a", 0.7795, 0.8495, 0.9317], ["O", "1a", 0.7729, 0.3898, 0.9164], ["O", "1a", 0.767, 0.4718, 0.5582], ["O", "1a", 0.8083, 0.6501, 0.77], ["O", "1a", 0.8174, 0.1482, 0.6287], ["O", "1a", 0.8721, 0.6815, 0.2452], ["O", "1a", 0.875, 0.7463, 0.4338], ["O", "1a", 0.9532, 0.226, 0.9377], ["O", "1a", 0.9901, 0.4498, 0.1384], ["O", "1a", 0.9627, 0.4242, 0.7389]], "relaxed_in": "r²SCAN", "starting_structure": "a calculated one from the Materials Project"}, "values": {"sites": {"Bi1": {"Vzz_1e21_V_per_m2": -64.7, "asymmetry": 0.05, "Vzz_axis": "at 26° to its shortest bond (to O)", "isotope": "209Bi", "quadrupole_coupling_size_MHz": 661, "highest_NQR_line_MHz": 110}, "Bi2": {"Vzz_1e21_V_per_m2": -60.8, "asymmetry": 0.19, "Vzz_axis": "at 30° to its shortest bond (to O)", "isotope": "209Bi", "quadrupole_coupling_size_MHz": 621, "highest_NQR_line_MHz": 103}, "Bi3": {"Vzz_1e21_V_per_m2": -55.0, "asymmetry": 0.07, "Vzz_axis": "at 24° to its shortest bond (to O)", "isotope": "209Bi", "quadrupole_coupling_size_MHz": 561, "highest_NQR_line_MHz": 93.5}, "Bi4": {"Vzz_1e21_V_per_m2": -58.5, "asymmetry": 0.28, "Vzz_axis": "at 18° to its shortest bond (to O)", "isotope": "209Bi", "quadrupole_coupling_size_MHz": 597, "highest_NQR_line_MHz": 98.9}, "Bi5": {"Vzz_1e21_V_per_m2": -61.7, "asymmetry": 0.1, "Vzz_axis": "at 31° to its shortest bond (to O)", "isotope": "209Bi", "quadrupole_coupling_size_MHz": 630, "highest_NQR_line_MHz": 105}, "Bi6": {"Vzz_1e21_V_per_m2": -51.3, "asymmetry": 0.12, "Vzz_axis": "at 35° to its shortest bond (to O)", "isotope": "209Bi", "quadrupole_coupling_size_MHz": 523, "highest_NQR_line_MHz": 87.1}, "Bi7": {"Vzz_1e21_V_per_m2": -53.3, "asymmetry": 0.36, "Vzz_axis": "at 50° to its shortest bond (to O)", "isotope": "209Bi", "quadrupole_coupling_size_MHz": 543, "highest_NQR_line_MHz": 89.6}, "Bi8": {"Vzz_1e21_V_per_m2": -60.7, "asymmetry": 0.26, "Vzz_axis": "towards a neighbouring O", "isotope": "209Bi", "quadrupole_coupling_size_MHz": 620, "highest_NQR_line_MHz": 103}, "Bi9": {"Vzz_1e21_V_per_m2": -65.5, "asymmetry": 0.42, "Vzz_axis": "at 27° to its shortest bond (to O)", "isotope": "209Bi", "quadrupole_coupling_size_MHz": 668, "highest_NQR_line_MHz": 110}, "Bi10": {"Vzz_1e21_V_per_m2": -65.0, "asymmetry": 0.59, "Vzz_axis": "at 32° to its shortest bond (to O)", "isotope": "209Bi", "quadrupole_coupling_size_MHz": 664, "highest_NQR_line_MHz": 107}, "Bi11": {"Vzz_1e21_V_per_m2": -61.1, "asymmetry": 0.17, "Vzz_axis": "at 38° to its shortest bond (to O)", "isotope": "209Bi", "quadrupole_coupling_size_MHz": 624, "highest_NQR_line_MHz": 104}, "Bi12": {"Vzz_1e21_V_per_m2": -57.4, "asymmetry": 0.12, "Vzz_axis": "at 21° to its shortest bond (to O)", "isotope": "209Bi", "quadrupole_coupling_size_MHz": 586, "highest_NQR_line_MHz": 97.5}, "Bi13": {"Vzz_1e21_V_per_m2": -52.6, "asymmetry": 0.39, "Vzz_axis": "at 36° to its shortest bond (to O)", "isotope": "209Bi", "quadrupole_coupling_size_MHz": 536, "highest_NQR_line_MHz": 88.3}, "Bi14": {"Vzz_1e21_V_per_m2": -54.5, "asymmetry": 0.34, "Vzz_axis": "at 34° to its shortest bond (to O)", "isotope": "209Bi", "quadrupole_coupling_size_MHz": 556, "highest_NQR_line_MHz": 91.8}, "Bi15": {"Vzz_1e21_V_per_m2": -48.2, "asymmetry": 0.22, "Vzz_axis": "at 30° to its shortest bond (to O)", "isotope": "209Bi", "quadrupole_coupling_size_MHz": 491, "highest_NQR_line_MHz": 81.6}, "Bi16": {"Vzz_1e21_V_per_m2": -60.7, "asymmetry": 0.2, "Vzz_axis": "at 39° to its shortest bond (to O)", "isotope": "209Bi", "quadrupole_coupling_size_MHz": 619, "highest_NQR_line_MHz": 103}, "Bi17": {"Vzz_1e21_V_per_m2": -62.7, "asymmetry": 0.24, "Vzz_axis": "at 43° to its shortest bond (to O)", "isotope": "209Bi", "quadrupole_coupling_size_MHz": 640, "highest_NQR_line_MHz": 106}, "Bi18": {"Vzz_1e21_V_per_m2": -56.2, "asymmetry": 0.49, "Vzz_axis": "at 40° to its shortest bond (to O)", "isotope": "209Bi", "quadrupole_coupling_size_MHz": 573, "highest_NQR_line_MHz": 93.7}, "Bi19": {"Vzz_1e21_V_per_m2": -58.3, "asymmetry": 0.42, "Vzz_axis": "at 28° to its shortest bond (to O)", "isotope": "209Bi", "quadrupole_coupling_size_MHz": 595, "highest_NQR_line_MHz": 97.7}, "Bi20": {"Vzz_1e21_V_per_m2": -65.9, "asymmetry": 0.45, "Vzz_axis": "at 30° to its shortest bond (to O)", "isotope": "209Bi", "quadrupole_coupling_size_MHz": 673, "highest_NQR_line_MHz": 110}, "Bi21": {"Vzz_1e21_V_per_m2": -53.0, "asymmetry": 0.48, "Vzz_axis": "at 37° to its shortest bond (to O)", "isotope": "209Bi", "quadrupole_coupling_size_MHz": 541, "highest_NQR_line_MHz": 88.5}, "Bi22": {"Vzz_1e21_V_per_m2": -57.2, "asymmetry": 0.54, "Vzz_axis": "at 44° to its shortest bond (to O)", "isotope": "209Bi", "quadrupole_coupling_size_MHz": 583, "highest_NQR_line_MHz": 94.9}, "Bi23": {"Vzz_1e21_V_per_m2": -57.2, "asymmetry": 0.33, "Vzz_axis": "at 28° to its shortest bond (to O)", "isotope": "209Bi", "quadrupole_coupling_size_MHz": 583, "highest_NQR_line_MHz": 96.4}, "Bi24": {"Vzz_1e21_V_per_m2": -64.6, "asymmetry": 0.04, "Vzz_axis": "at 25° to its shortest bond (to O)", "isotope": "209Bi", "quadrupole_coupling_size_MHz": 659, "highest_NQR_line_MHz": 110}, "B1": {"Vzz_1e21_V_per_m2": -0.28, "asymmetry": 0.63, "isotope": "11B", "quadrupole_coupling_size_MHz": 0.278, "highest_NQR_line_MHz": 0.148}, "B2": {"Vzz_1e21_V_per_m2": 0.48, "asymmetry": 0.7, "isotope": "11B", "quadrupole_coupling_size_MHz": 0.474, "highest_NQR_line_MHz": 0.256}, "O1": {"Vzz_1e21_V_per_m2": 6.05, "asymmetry": 0.32, "isotope": "17O", "quadrupole_coupling_size_MHz": 3.75, "highest_NQR_line_MHz": 1.1}, "O2": {"Vzz_1e21_V_per_m2": 7.08, "asymmetry": 0.34, "isotope": "17O", "quadrupole_coupling_size_MHz": 4.38, "highest_NQR_line_MHz": 1.29}, "O3": {"Vzz_1e21_V_per_m2": 6.88, "asymmetry": 0.95, "isotope": "17O", "quadrupole_coupling_size_MHz": 4.26, "highest_NQR_line_MHz": 1.14}, "O4": {"Vzz_1e21_V_per_m2": 6.9, "asymmetry": 0.91, "isotope": "17O", "quadrupole_coupling_size_MHz": 4.27, "highest_NQR_line_MHz": 1.15}, "O5": {"Vzz_1e21_V_per_m2": 5.78, "asymmetry": 0.23, "isotope": "17O", "quadrupole_coupling_size_MHz": 3.58, "highest_NQR_line_MHz": 1.06}, "O6": {"Vzz_1e21_V_per_m2": 6.28, "asymmetry": 0.89, "isotope": "17O", "quadrupole_coupling_size_MHz": 3.89, "highest_NQR_line_MHz": 1.05}, "O7": {"Vzz_1e21_V_per_m2": 5.34, "asymmetry": 0.87, "isotope": "17O", "quadrupole_coupling_size_MHz": 3.3, "highest_NQR_line_MHz": 0.892}, "O8": {"Vzz_1e21_V_per_m2": 6.33, "asymmetry": 0.83, "isotope": "17O", "quadrupole_coupling_size_MHz": 3.92, "highest_NQR_line_MHz": 1.07}, "O9": {"Vzz_1e21_V_per_m2": 6.35, "asymmetry": 0.86, "isotope": "17O", "quadrupole_coupling_size_MHz": 3.93, "highest_NQR_line_MHz": 1.06}, "O10": {"Vzz_1e21_V_per_m2": -5.01, "asymmetry": 0.97, "isotope": "17O", "quadrupole_coupling_size_MHz": 3.1, "highest_NQR_line_MHz": 0.824}, "O11": {"Vzz_1e21_V_per_m2": 5.13, "asymmetry": 0.79, "isotope": "17O", "quadrupole_coupling_size_MHz": 3.18, "highest_NQR_line_MHz": 0.869}, "O12": {"Vzz_1e21_V_per_m2": 6.56, "asymmetry": 0.75, "isotope": "17O", "quadrupole_coupling_size_MHz": 4.06, "highest_NQR_line_MHz": 1.12}, "O13": {"Vzz_1e21_V_per_m2": 6.62, "asymmetry": 0.78, "isotope": "17O", "quadrupole_coupling_size_MHz": 4.1, "highest_NQR_line_MHz": 1.12}, "O14": {"Vzz_1e21_V_per_m2": 5.84, "asymmetry": 0.55, "isotope": "17O", "quadrupole_coupling_size_MHz": 3.61, "highest_NQR_line_MHz": 1.03}, "O15": {"Vzz_1e21_V_per_m2": 5.35, "asymmetry": 0.38, "isotope": "17O", "quadrupole_coupling_size_MHz": 3.31, "highest_NQR_line_MHz": 0.967}, "O16": {"Vzz_1e21_V_per_m2": -5.33, "asymmetry": 0.36, "isotope": "17O", "quadrupole_coupling_size_MHz": 3.3, "highest_NQR_line_MHz": 0.967}, "O17": {"Vzz_1e21_V_per_m2": 7.46, "asymmetry": 0.63, "isotope": "17O", "quadrupole_coupling_size_MHz": 4.62, "highest_NQR_line_MHz": 1.3}, "O18": {"Vzz_1e21_V_per_m2": -5.1, "asymmetry": 0.67, "isotope": "17O", "quadrupole_coupling_size_MHz": 3.15, "highest_NQR_line_MHz": 0.881}, "O19": {"Vzz_1e21_V_per_m2": -5.06, "asymmetry": 0.51, "isotope": "17O", "quadrupole_coupling_size_MHz": 3.13, "highest_NQR_line_MHz": 0.898}, "O20": {"Vzz_1e21_V_per_m2": 6.27, "asymmetry": 0.59, "isotope": "17O", "quadrupole_coupling_size_MHz": 3.88, "highest_NQR_line_MHz": 1.1}, "O21": {"Vzz_1e21_V_per_m2": 7.45, "asymmetry": 0.59, "isotope": "17O", "quadrupole_coupling_size_MHz": 4.61, "highest_NQR_line_MHz": 1.31}, "O22": {"Vzz_1e21_V_per_m2": 6.34, "asymmetry": 0.81, "isotope": "17O", "quadrupole_coupling_size_MHz": 3.92, "highest_NQR_line_MHz": 1.07}, "O23": {"Vzz_1e21_V_per_m2": 6.23, "asymmetry": 0.22, "isotope": "17O", "quadrupole_coupling_size_MHz": 3.85, "highest_NQR_line_MHz": 1.15}, "O24": {"Vzz_1e21_V_per_m2": 6.93, "asymmetry": 0.76, "isotope": "17O", "quadrupole_coupling_size_MHz": 4.29, "highest_NQR_line_MHz": 1.18}, "O25": {"Vzz_1e21_V_per_m2": 5.99, "asymmetry": 0.37, "isotope": "17O", "quadrupole_coupling_size_MHz": 3.71, "highest_NQR_line_MHz": 1.08}, "O26": {"Vzz_1e21_V_per_m2": 7.14, "asymmetry": 0.71, "isotope": "17O", "quadrupole_coupling_size_MHz": 4.42, "highest_NQR_line_MHz": 1.23}, "O27": {"Vzz_1e21_V_per_m2": 6.66, "asymmetry": 0.81, "isotope": "17O", "quadrupole_coupling_size_MHz": 4.12, "highest_NQR_line_MHz": 1.13}, "O28": {"Vzz_1e21_V_per_m2": 6.71, "asymmetry": 0.69, "isotope": "17O", "quadrupole_coupling_size_MHz": 4.15, "highest_NQR_line_MHz": 1.16}, "O29": {"Vzz_1e21_V_per_m2": 5.63, "asymmetry": 0.68, "isotope": "17O", "quadrupole_coupling_size_MHz": 3.48, "highest_NQR_line_MHz": 0.972}, "O30": {"Vzz_1e21_V_per_m2": -7.03, "asymmetry": 0.25, "isotope": "17O", "quadrupole_coupling_size_MHz": 4.35, "highest_NQR_line_MHz": 1.29}, "O31": {"Vzz_1e21_V_per_m2": 5.77, "asymmetry": 0.55, "isotope": "17O", "quadrupole_coupling_size_MHz": 3.57, "highest_NQR_line_MHz": 1.02}, "O32": {"Vzz_1e21_V_per_m2": 6.51, "asymmetry": 1.0, "isotope": "17O", "quadrupole_coupling_size_MHz": 4.03, "highest_NQR_line_MHz": 1.07}, "O33": {"Vzz_1e21_V_per_m2": 6.77, "asymmetry": 0.61, "isotope": "17O", "quadrupole_coupling_size_MHz": 4.19, "highest_NQR_line_MHz": 1.18}, "O34": {"Vzz_1e21_V_per_m2": 6.75, "asymmetry": 0.94, "isotope": "17O", "quadrupole_coupling_size_MHz": 4.18, "highest_NQR_line_MHz": 1.12}, "O35": {"Vzz_1e21_V_per_m2": 6.22, "asymmetry": 0.91, "isotope": "17O", "quadrupole_coupling_size_MHz": 3.85, "highest_NQR_line_MHz": 1.03}, "O36": {"Vzz_1e21_V_per_m2": -5.3, "asymmetry": 0.39, "isotope": "17O", "quadrupole_coupling_size_MHz": 3.28, "highest_NQR_line_MHz": 0.957}, "O37": {"Vzz_1e21_V_per_m2": 5.52, "asymmetry": 0.61, "isotope": "17O", "quadrupole_coupling_size_MHz": 3.42, "highest_NQR_line_MHz": 0.964}, "O38": {"Vzz_1e21_V_per_m2": -5.65, "asymmetry": 0.29, "isotope": "17O", "quadrupole_coupling_size_MHz": 3.5, "highest_NQR_line_MHz": 1.03}, "O39": {"Vzz_1e21_V_per_m2": -5.02, "asymmetry": 0.71, "isotope": "17O", "quadrupole_coupling_size_MHz": 3.11, "highest_NQR_line_MHz": 0.863}}}, "ground_state": {"method": "r²SCAN", "program": "dft", "energy_above_hull_meV_per_atom": 35, "magnetic_order": "none"}, "notes_on_the_results": {"notes": ["By Löwdin's projections, Bi10's p orbital along the axis of Vzz holds 0.70 electrons, and the two across it 0.52 each on average; Bi20's p orbital along the axis of Vzz holds 0.73 electrons, and the two across it 0.54 each on average; Bi9's p orbital along the axis of Vzz holds 0.69 electrons, and the two across it 0.53 each on average. These counts move charge from anions to cations, so they compare only between sites with like neighbours, and to about 0.03 electron. In our tests an imbalance of under 0.2 electron followed the gradient poorly.", "Where the asymmetry is near 1, Vzz's sign and axis say little.", "The remaining notes are on the crystal's structure and ground state.", "The crystal's relaxation moved far from the starting structure.", "The ground state's band edges weren't searched for again with spin–orbit coupling, so its gap with that may be too wide.", "Without spin–orbit coupling, a wide gap in r²SCAN of an oxide of Bi is typically within about 10% of the measured edge of absorption."]}, "run_times": {"this_property": ["r²SCAN single point with electric field gradients (65 atoms, 48 k-points, 800 eV cutoff): 15 min on 16 vCPUs (Intel Xeon).", "r²SCAN single point (65 atoms, 48 k-points): 2.5 min on 16 vCPUs (AMD EPYC).", "Together these used 4.7 vCPU-hours."]}}